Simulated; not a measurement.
{"formula": "BaCd11", "space_group": "I4_1/amd", "property": "Bader charges", "method": {"name": "r²SCAN, with Bader's analysis of the density", "program": "our DFT code", "known_error": "In our tests on over 100 crystals, our DFT code's and VASP's mean charges of an element differed by 0.01 e in the median, and by about 0.3 e at most, in perchlorates, where our DFT code's match a calculation with all the electrons."}, "notes": ["Sites are numbered by element in the order of the structure's list, and are given only where an element's atoms differ by 0.05 e or more.", "A Bader charge is not an oxidation state: in a salt it's usually smaller, and in an alloy it also counts how the atoms share the space.", "Our own script averages the atoms' charges, and gives any maximum of the density on a bond between two like atoms of a non-metal or metalloid to those atoms.", "Electrons between the atoms, as in an electride, count as an atom's unless the density has a maximum there."], "caution": "The crystal's structure or ground state is in some doubt; see the notes after the results.", "values": {"mean_charges_e": {"Ba": 1.23, "Cd": -0.11}, "charges_of_unlike_sites_e": {"Cd1": -0.04, "Cd2": -0.13, "Cd3": -0.12}, "mean_basin_volumes_Å3": {"Ba": 29.0, "Cd": 23.0}}, "structure": {"origin_choice": 2, "cell": {"a": 12.045, "c": 7.777}, "sites": [["Ba", "4a", 0, 0.75, 0.125], ["Cd", "4b", 0, 0.25, 0.375], ["Cd", "8d", 0, 0, 0.5], ["Cd", "32i", 0.1213, 0.0447, 0.1767]], "relaxed_in": "r²SCAN", "starting_structure": "a calculated one from the Materials Project"}, "ground_state": {"method": "r²SCAN", "program": "our DFT code", "energy_above_hull_meV_per_atom": 0, "magnetic_order": "none"}, "notes_on_the_results": {"notes": ["The remaining notes are on the crystal's structure and ground state.", "Learned potentials relaxed some other structures of this formula and put them higher, and DFT didn't calculate them, so one may still be lower."]}, "run_times": {"this_property": ["Our DFT code, r²SCAN single point with Bader charges (24 atoms, 160 k-points): 19 s on 16 vCPUs (AMD EPYC)."]}}